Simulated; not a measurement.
{"formula": "Sr3Bi2Se6", "space_group": "R-3m", "property": "lattice thermal conductivity", "of": {"temperature_K": 600}, "method": {"name": "the phonons' Boltzmann equation with three-phonon, four-phonon and isotope scattering, and wave-like tunnelling between branches, on forces from r²SCAN+rVV10", "program": "The DFT code, phono3py 4.13 and FourPhonon 1.3, with our own scripts for the force constants", "known_error": "Our test against measurement left out runs that failed such a check."}, "notes": ["The crystal is taken as perfectly ordered, and any mixing of its elements on one kind of site, as in a solid solution, would usually lower the conductivity, and greatly if their masses differ widely.", "An element's sites are numbered in the order in which the structure lists them.", "Wavevectors q are in the reciprocal axes of the conventional cell.", "The vibrations are calculated without spin–orbit coupling, which can shift them with such heavy atoms.", "The remaining notes are on the crystal's structure and ground state.", "The ground state's two gaps alone don't show whether spin–orbit coupling has inverted the bands.", "Without spin–orbit coupling, the gap in r²SCAN+rVV10 of a compound of Pb, Bi or Po can be far wider than the real one, as it is in PbTe and Bi₂Te₃.", "With spin–orbit coupling a gap in r²SCAN+rVV10 is usually too narrow, unless the bands are inverted, so it needn't be nearer the real one than the gap without."], "caution": "Some of these results are doubtful; see the notes after them.", "structure": {"cell": {"a": 4.297, "c": 61.436}, "sites": [["Sr", "3a", 0, 0, 0], ["Sr", "6c", 0, 0, 0.2734], ["Bi", "6c", 0, 0, 0.4541], ["Se", "6c", 0, 0, 0.0896], ["Se", "6c", 0, 0, 0.1888], ["Se", "6c", 0, 0, 0.3633]], "relaxed_in": "r²SCAN+rVV10", "starting_structure": "a calculated one, made by putting other elements into a structure from the Materials Project or the Crystallography Open Database and relaxing it with the learned potential PET-OMat"}, "values": {"conductivity_W_per_m_K": null}, "ground_state": {"method": "r²SCAN+rVV10", "program": "dft", "energy_above_hull_meV_per_atom": 32, "magnetic_order": "none"}, "notes_on_the_results": {"notes": ["The conductivity isn't settled, since much of the heat would pass by tunnelling between modes, which this method overestimates in a crystal of weakly bound layers, chains or molecules.", "The solution itself came to 1.04 W/(m K), as a mean over directions. That and the figures below may be far off, and count as no values. The force constants were fitted to the forces in 92 randomly displaced supercells, with Born charges found by perturbation theory with r²SCAN.", "By direction, the solution came to 1.28 W/(m K) in the plane of a and b, and 0.56 along c. The lowest isn't settled, since much of it is tunnelling between modes, which this method overestimates across weakly bound layers or chains.", "The heat capacity is 1.38 MJ/(m³ K). In displacements as large as classical thermal motion's, the cubic forces are 30% of the harmonic ones. The strongest bonds set that figure, which says little of a loosely held atom. Over all the modes, most of which carry little heat, the phonons' widths are on average 5.1% of their frequencies. Four-phonon collisions make 16% of the scattering of those that carry the heat.", "Half of the heat is carried by phonons below 43 cm⁻¹, and nine tenths below 127, in a spectrum that reaches 214. Half is carried by free paths of over 6.0 nm, in modes that hold 2.4% of the heat capacity. Half is carried by phonons that are faster than 1.5 km/s, and half by those that live longer than 3.7 ps. These medians follow whichever modes still carry the heat, so more scattering can raise them.", "By frequency, in steps of 20 cm⁻¹ from zero, the shares of the heat are 15, 34, 16, 14, 4, 4, 7 and 2%, with 4% above 160. By branch, counted from the lowest at each wavevector, the first 6 carry 13, 15, 13, 9, 8 and 9%, and the other 27 together 33%.", "These are the 8 modes with the largest shares of the heat on this mesh of 729 wavevectors, each with its number of equivalent wavevectors, its frequency, speed and lifetime, and their joint share: branch 3 at q = (0, 0, 1/3), ×2, 5 cm⁻¹, 2.9 km/s, 390 ps, 3.8%; branch 2 at q = (0, 1/9, 2/3), ×6, 20 cm⁻¹, 2.0 km/s, 20 ps, 2.2%; branch 2 at q = (0, 1/9, 1/3), ×6, 20 cm⁻¹, 2.2 km/s, 14 ps, 2.1%; branch 2 at q = (1/9, 0, 0), ×6, 22 cm⁻¹, 2.3 km/s, 10 ps, 1.8%; branch 2 at q = (0, 1/9, 1), ×6, 20 cm⁻¹, 1.7 km/s, 23 ps, 1.7%; branch 1 at q = (0, 1/9, 2/3), ×6, 20 cm⁻¹, 1.8 km/s, 15 ps, 1.4%; branch 1 at q = (0, 1/9, 1), ×6, 20 cm⁻¹, 1.6 km/s, 21 ps, 1.3%; branch 2 at q = (1/9, 0, 1/3), ×6, 23 cm⁻¹, 2.2 km/s, 8.1 ps, 1.3%. The modes nearest Γ also stand for the longer waves that the mesh misses, so their shares, and those of the lowest frequencies, depend on the mesh. The four-phonon rates are sampled at random, so the lifetime and share of a mode that is scattered mostly that way can be far off.", "It would be 16% higher without four-phonon scattering, the same with one isotope of each element, and 2% lower by relaxation times, which treat every collision as resisting the flow. Tunnelling between modes gives 30% of it, or 0.31 W/(m K), which is left out of the shares of the heat above. Our own correction for the longest sound waves, which phono3py's mesh samples poorly, has taken 8% off the conductivity. In grains of 100 nm, whose walls scatter every phonon, it is 0.94 W/(m K), or 90% as much. That includes 0.30 W/(m K) of tunnelling, which was calculated again with the walls' scattering added to the modes' widths. Of the heat in those grains, tunnelling aside, half is carried below 48 cm⁻¹ and nine tenths below 130, and the lowest three branches carry 35%. Tunnelling isn't calculated again for the mean values without four-phonon scattering and with one isotope of each element, but is held at 0.31 W/(m K).", "By the fitted force constants, the lowest optical mode at Γ is 23 cm⁻¹, moving the atoms mostly perpendicular to c, with 73% of its kinetic energy on Bi and 23% on Se (15% on Se2); and the lowest mode of the waves that double the cell, at q = (0, 0, 3/2), is 14 cm⁻¹, moving the atoms mostly perpendicular to c, with 38% of its kinetic energy on Bi, 38% on Se (15% on Se3 and 12% on Se1) and 24% on Sr (15% on Sr2). Under 40 cm⁻¹ the fit can be off by tens of cm⁻¹, and can hide a weak instability. A mode can be low because its atoms are heavy, so these shares needn't show which atom is held most loosely.", "At 600 K its phonons are strongly damped. Heat then also shifts their frequencies, which is left out, and can change the value by a third or more.", "A separate calculation of its harmonic spectrum, by frozen waves, found no imaginary mode at its own wavevectors."]}, "run_times": {"this_property": ["Drawing of randomly displaced supercells: 1 s on 4 vCPUs (AMD EPYC).", "r²SCAN+rVV10 single point, 96 runs: from 9 s (33 atoms, 8 k-points) to 70 s (55 atoms, 24 k-points) on 16 vCPUs, summing to 26 min.", "r²SCAN DFPT permittivity and Born charges with their ground state (11 atoms, 100 k-points, further k-points of its own for the field's response): 2.0 min on 4 vCPUs (AMD EPYC).", "phono3py and FourPhonon, phonon Boltzmann transport with three-phonon scattering and randomly sampled four-phonon processes, after a fit of force constants to given forces (11 atoms, 729 three-phonon q-points): 2.6 min on 16 vCPUs (Intel Xeon).", "Together these used 7.9 vCPU-hours."]}}